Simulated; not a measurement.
{"formula": "La2ZrN2Se2", "space_group": "I4/mmm", "property": "spin–orbit splittings at the band edges", "method": {"name": "r²SCAN with spin–orbit coupling", "program": "dft", "known_error": "In our tests on 11 semiconductors with no atom heavier than tellurium, r²SCAN's split-off energies were typically 5% under the measured ones (in Carrier and Wei, arXiv:cond-mat/0403409), while its gaps are usually too narrow, and its spin splittings have had only one test against measurement (Sakano et al., arXiv:1205.3005)."}, "notes": ["The bands, and so the gap, were made self-consistent with spin–orbit coupling, with no atom moved.", "The crystal has an inversion, which with time reversal keeps every level twofold, so no band's spins are split."], "caution": "Some of these results are doubtful; see the notes after them.", "values": {"r²SCAN_gap_without_the_coupling_eV": 0.99, "r²SCAN_gap_with_the_coupling_eV": 0.92, "valence_top_at": "Γ", "conduction_bottom_at": "Γ", "valence_spin_splitting_meV": 0, "valence_spin_splitting_coefficient_α_eV_Å": 0, "conduction_spin_splitting_meV": 0, "conduction_spin_splitting_coefficient_α_eV_Å": 0}, "structure": {"cell": {"a": 4.3, "c": 15.419}, "sites": [["La", "4e", 0, 0, 0.3863], ["Zr", "2a", 0, 0, 0], ["N", "4c", 0, 0.5, 0], ["Se", "4e", 0, 0, 0.1784]], "relaxed_in": "r²SCAN", "starting_structure": "a calculated one from the Alexandria database"}, "ground_state": {"method": "r²SCAN", "program": "dft", "energy_above_hull_meV_per_atom": 39, "magnetic_order": "none"}, "notes_on_the_results": {"notes": ["Without the coupling, the valence edge at Γ has three levels within 368 meV. With it, the second pair of levels there lies 113 meV lower than the first, and the third 452 meV lower. The closest fit to one threefold level has a split-off energy of 188 meV. That doesn't count as a value, since levels so far apart may be unrelated, and fit by chance.", "Without the coupling, the conduction edge isn't a threefold level that lies clear of the other bands, so it gets no split-off energy.", "The remaining notes are on the crystal's structure and ground state.", "At its size, the gap in r²SCAN is typically 20 to 40% too narrow, by our tests, and can be under half the real one."]}, "run_times": {"this_property": ["r²SCAN+SOC single point with band energies (7 atoms, 100 k-points, with a search for the band edges over many further k-points): 25 s on 16 vCPUs (AMD EPYC)."]}}